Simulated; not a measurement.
{"molecule": "ZnCl(hmds)", "what": "The cross section and rate for the ionisation of (bis(trimethylsilyl)amido)chlorozinc by electrons, with its polarisability, in the gas", "formula": "C6H18ClNSi2Zn", "ligands": {"hmds": "bis(trimethylsilyl)amido"}, "about": "Each species is calculated as one molecule in vacuum, in its lowest form found. Molecules are chosen to fill series, and some have never been made.", "series": ["The ions of Zn(hmds)X, in the gas", "The ions of ZnClX, in the gas"], "method": {"structure": "The lowest form found of the neutral, a singlet, from starts that the learned potential OrbMol-v2 proposed. It was relaxed in ωB97X-D3(BJ), in PySCF.", "cross_section": "The binary-encounter-Bethe (BEB) model of Kim and Rudd (Phys. Rev. A 50, 3954), a formula with no fitted constant, on the binding and kinetic energies of Hartree–Fock orbitals from PySCF 2.15.1. Those are in def2-TZVP. The level with the largest share (98%) of the orbital that ωB97X-D3(BJ)'s ion lacks is moved to ωB97M-V's vertical ionisation energy, as is any that lies above that, and the others keep Hartree–Fock's energies, which are often too deep. The rates depend strongly on those levels, so they're rougher than the peak. It's the total over all the ions that a collision gives, but leaves out excitation followed by autoionisation. Orbitals of like energies are listed together. Atoms beyond Ne have that basis uncontracted, and SBKJC core potentials, after Huo and Kim (Chem. Phys. Lett. 319, 576). Ionisation from those cores is left out.", "on_G₀W₀'s_levels": "The same sum, on ωB97X-D3(BJ)'s orbitals in that basis, with their binding energies from PySCF's G₀W₀ (density-fitted, by analytic continuation), and with no level moved. Each estimates a band of the photoelectron spectrum, without spin–orbit coupling, though beyond about 20 eV a real band often breaks up into satellites. Levels that DFT puts deeper than 40 eV only keep DFT's energies, and are marked so. A level's make-up is Löwdin's, in the free atoms' orbitals.", "dipole_and_polarisability": "ωB97M-V without its VV10 term, in PySCF, with all electrons in x2c-TZVPPall and diffuse functions. The polarisability is the electronic part alone, from the dipole in small static fields."}, "checks_against_measurements": ["On 13 measured peak cross sections of main-group molecules (etchants, CO2 and halides of Si, Ga, Ge and Sn), BEB on Hartree–Fock's levels is off by a mean of 1.54 Å² (20.6%), and it misses the limits that were set beforehand (20% in values, 50% in their differences, and 85% of those with the right sign). Its mean signed error is -9.8%, and its largest is 3.71 Å². Its differences between related molecules are 38% off, and 10 of the 11 that are clearly not zero have the right sign. On those 13, BEB on G₀W₀'s levels is off by 22.7%, and misses the limits too. On 7 more (alcohols, oxides of nitrogen and C2H2), which are too few to judge, the two are off by 12.5% and 20.6%, or 16.1% and 19.5% with a rough value for SiMe4.", "The rates, and the cross sections away from the peak, aren't checked.", "On 240 measured photoelectron bands up to 20 eV, of 50 small closed-shell molecules with no metal (matched in order), G₀W₀ is off by a mean of 0.24 eV (1.6%) and at most 1.0 eV, which passes the limit of 3% that was set beforehand. On 58 measured first bands of closed shells, many with heavy atoms, G₀W₀ is off by a mean of 0.15 eV (1.3%) and at most 0.5 eV, which passes the limit of 3% that was set beforehand. Radicals' aren't checked.", "On 16 measured polarisabilities (of hydrides, halides, three metallocenes and OsO4), ωB97M-V is off by a mean of 0.31 Å³ (3.6%), which passes the limit of 6% that was set beforehand, as do its trends. It had no case like this one, so this counts as unchecked."], "vertical_ionisation_energy_eV": {"ωB97M-V": 8.77, "PBE0-D3(BJ)": 8.46, "r²SCAN-D4": 8.28, "B2GP-PLYP-D3(BJ)": 8.82}, "Hartree–Fock_orbitals_[binding_eV,kinetic_eV,electrons]": [[10.1, 40.8, 2, "moved to the ionisation energy"], [11.2, 35.2, 2], [11.7, 29.6, 4], [12.1, 26.3, 4], [12.7, 29.4, 2], [13.0, 35.2, 2], [13.2, 28.8, 2], [13.6, 37.1, 2], [14.5, 26.4, 8], [15.0, 25.4, 4], [15.3, 24.6, 6], [15.7, 24.3, 6], [16.5, 26.5, 2], [18.1, 31.3, 2], [22.2, 264.8, 2], [22.7, 298.0, 8], [25.1, 33.0, 8], [26.0, 35.4, 2], [26.3, 28.9, 2], [28.7, 19.9, 2], [29.8, 48.6, 2], [107.1, 151.1, 6], [159.4, 79.1, 2], [304.8, 435.9, 12], [422.0, 601.9, 2]], "BEB_cross_section_Å²": {"10 eV": 0.191, "12 eV": 0.626, "15 eV": 3.08, "20 eV": 10.1, "30 eV": 20.1, "50 eV": 28.4, "70 eV": 30.2, "100 eV": 29.4, "200 eV": 23.4, "500 eV": 13.8, "1000 eV": 8.46}, "its_peak": {"eV": 74, "Å²": 30.2}, "BEB_rate_coefficient_for_Maxwellian_electrons_m³_per_s": {"kT = 2 eV": {"value": 5.4e-16, "with_the_methods'_highest_and_lowest_ionisation_energies": [5.4e-16, 6.3e-16]}, "kT = 3 eV": {"value": 4.9e-15, "with_the_methods'_highest_and_lowest_ionisation_energies": [4.8e-15, 5.2e-15]}, "kT = 5 eV": {"value": 3.5e-14, "with_the_methods'_highest_and_lowest_ionisation_energies": [3.5e-14, 3.6e-14]}, "kT = 10 eV": {"value": 2e-13, "with_the_methods'_highest_and_lowest_ionisation_energies": [2e-13, 2e-13]}}, "on_G₀W₀'s_levels": {"G₀W₀_levels_[binding_eV,kinetic_eV,electrons,make-up]": [[9.1, 45.0, 2, "58% N 2p, 29% C 2p"], [10.4, 36.1, 2, "52% C 2p, 22% N 2p"], [10.9, 30.6, 4, "66% C 2p"], [11.4, 31.1, 4, "89% Cl 3p"], [11.7, 29.6, 2, "39% C 2p, 24% N 2p"], [11.9, 37.1, 2, "36% C 2p, 34% N 2p"], [12.3, 31.4, 2, "29% N 2p, 26% C 2p"], [12.9, 47.5, 2, "49% Cl 3p"], [13.7, 27.1, 8, "58% C 2p, 39% H 1s"], [14.1, 27.1, 6, "58% C 2p, 33% H 1s"], [14.5, 24.8, 6, "58% C 2p, 33% H 1s"], [14.7, 25.1, 2, "57% C 2p, 29% H 1s"], [14.7, 30.7, 2, "51% C 2p, 28% H 1s"], [15.1, 36.7, 2, "51% C 2p"], [16.3, 78.8, 2, "29% C 2p, 22% N 2p"], [17.7, 299.6, 6, "99% Zn 3d"], [17.8, 239.0, 4, "78% Zn 3d"], [22.1, 33.7, 8, "51% C 2s, 38% H 1s"], [22.7, 35.8, 2, "45% C 2s, 31% H 1s"], [23.0, 28.6, 2, "48% C 2s, 32% H 1s"], [24.3, 19.4, 2, "84% Cl 3s"], [25.0, 44.2, 2, "50% N 2s"], [91.4, 150.5, 6, "100% Zn 3p", "DFT's"], [138.6, 78.7, 2, "99% Zn 3s", "DFT's"], [278.9, 435.5, 12, "99% C 1s", "DFT's"], [391.1, 601.4, 2, "100% N 1s", "DFT's"]], "BEB_cross_section_Å²": {"10 eV": 0.116, "12 eV": 0.966, "15 eV": 4.46, "20 eV": 12.4, "30 eV": 23.4, "50 eV": 32.0, "70 eV": 33.7, "100 eV": 32.6, "200 eV": 25.9, "500 eV": 15.3, "1000 eV": 9.39}, "its_peak": {"eV": 72, "Å²": 33.7}, "BEB_rate_coefficient_for_Maxwellian_electrons_m³_per_s": {"kT = 2 eV": 7e-16, "kT = 3 eV": 6.2e-15, "kT = 5 eV": 4.3e-14, "kT = 10 eV": 2.3e-13}, "agreement": "Its first level, at 9.12 eV, is 4% above ωB97M-V's vertical ionisation energy. Its peak is 11% above that on Hartree–Fock's levels, and its rate at kT = 3 eV is 28% above theirs."}, "in_ωB97M-V": {"dipole_moment_D": 2.19, "mean_polarisability_Å³": 24.7}, "atoms_in_ωB97X-D3(BJ)_Å": "Zn 0.000 0.000 0.000; Cl -1.892 -0.901 -0.010; C 4.456 -0.119 -0.236; Si 2.888 -0.119 0.787; C 3.279 0.562 2.487; C 2.264 -1.881 0.986; N 1.637 0.779 0.012; Si 1.744 2.319 -0.754; C 2.737 3.523 0.280; C -0.010 2.962 -0.961; C 2.530 2.195 -2.450; H 4.854 0.901 -0.356; H 5.238 -0.725 0.250; H 4.277 -0.533 -1.241; H 2.382 0.561 3.127; H 4.053 -0.042 2.987; H 3.646 1.598 2.428; H 1.349 -1.928 1.602; H 3.014 -2.513 1.489; H 2.043 -2.346 0.010; H 3.777 3.180 0.404; H 2.771 4.514 -0.201; H 2.299 3.644 1.283; H -0.513 3.083 0.013; H -0.017 3.944 -1.460; H -0.626 2.288 -1.583; H 3.561 1.815 -2.386; H 1.960 1.509 -3.098; H 2.562 3.179 -2.945", "run_times": ["ωB97X-D3(BJ) relaxations of a neutral species, with its vibrations, and its single points in four functionals and with spin–orbit coupling, and its ions at that structure, its Hartree–Fock orbitals and its dipole in small fields, in PySCF (29 atoms): 2,201 s on 16 vCPUs (AMD EPYC).", "ωB97X-D3(BJ) single points of a neutral and its cation, with the neutral's Hartree–Fock orbitals and G0W0 levels, in PySCF (29 atoms): 404 s on 16 vCPUs (Intel Xeon)."]}